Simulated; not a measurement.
{"formula": "Rb3PmSb2Te6", "space_group": "C2/m", "property": "band gap", "method": {"name": "HSE06, without phonons or spin–orbit coupling", "program": "our DFT code", "known_error": "In our tests on six semiconductors with 4f electrons in the core, HSE06's gap was narrower than the measured one, mostly an edge of absorption, by 0.35 eV on average and by up to 0.6."}, "notes": ["Spin–orbit coupling, which is left out, may narrow this gap.", "In our tests on 257 tellurides, it took 0.2 eV off the gap in the median, and up to 0.6.", "Real 4f levels can lie within the gap, and absorb light below it.", "The gap with spin–orbit coupling isn't calculated, since our PAW files with 4f electrons in the core are only scalar-relativistic.", "Coordinates of k are in the reciprocal axes of the conventional cell.", "The remaining notes are on the crystal's structure and ground state.", "Pm is calculated as trivalent, with its 4f electrons held in the core, so their moment and levels are left out. Its PAW file is pslibrary's, regenerated with an added f projector that was set by agreement with VASP."], "values": {"band_gap_eV": 1.94, "gap_type": "indirect", "valence_top_at": "zone-boundary point k = (0, 1, 0.5)", "conduction_bottom_at": "zone-boundary point k = (0, 0, 0.5)", "least_direct_gap_eV": 2.05, "least_direct_gap_at": "zone-boundary point k = (0, 0, 0.5)", "band_gap_with_spin_orbit_eV": null}, "structure": {"cell": {"a": 7.845, "b": 13.589, "c": 8.835, "beta": 107.24}, "sites": [["Rb", "2a", 0, 0, 0], ["Rb", "4g", 0, 0.3354, 0], ["Pm", "2d", 0, 0.5, 0.5], ["Sb", "4h", 0, 0.1669, 0.5], ["Te", "4i", 0.2266, 0, 0.7008], ["Te", "8j", 0.2375, 0.3298, 0.7017]], "relaxed_in": "r²SCAN+rVV10", "starting_structure": "a calculated one from the Alexandria database"}, "ground_state": {"method": "r²SCAN+rVV10", "program": "our DFT code", "energy_above_hull_meV_per_atom": 5, "band_gap_eV": 1.7, "magnetic_order_without_4f_moments": "none"}, "run_times": {"this_property": ["Our DFT code, HSE06 single point with band energies (12 atoms, 3×3×3 k-mesh, bands at 7 k-points): 6.3 min on 16 vCPUs (Intel Xeon)."]}}